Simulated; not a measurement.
{"formula": "Ca3GeN3", "space_group": "R-3", "property": "surface energy and band edges", "of": {"face": "(0 0 0 1)", "termination": "3 Ca, with GeN3 at 1.18 Å beneath it as cut"}, "method": {"name": "r²SCAN on a slab, with HSE06 for the band edges that are marked so", "program": "dft", "known_error": "In our tests on ten faces, ionisation energies were on average 0.4 eV off in HSE06 and 0.8 in r²SCAN, and up to 1.1 and 1.7 too low (MgO), and seven faces' affinities 0.3 and 0.4 eV off on average, and up to 0.9 and 1.2; the surface energy is untested."}, "notes": ["The band edges given are the crystal's own.", "Broken Ge–Ge bonds may be left dangling, and a face that rebonds can have a far lower energy and other band edges.", "The surface stress is rough: in our test on one face of a metal, it went from 0.8 to 1.9 N/m with the mesh and the thickness.", "The cut parts a slightly buckled plane of atoms, and a face that ends in the whole plane can have very different values.", "The cut breaks 16.5 Ca–N (2.40 to 2.75 Å) and 1.4 Ge–Ge (2.42 Å) bonds per nm², for the two new faces together.", "The slab is bare and stoichiometric. A learned potential (PET-OMat) chose its cut and starting positions, from which r²SCAN relaxed it, with its middle held. A reconstruction may have been missed."], "caution": "Some of these results are doubtful; see the notes after them.", "structure": {"cell": {"a": 9.176, "c": 9.289}, "sites": [["Ca", "18f", 0.047, 0.2783, 0.1755], ["Ge", "6c", 0, 0, 0.3695], ["N", "18f", 0.0426, 0.2143, 0.6951]], "relaxed_in": "r²SCAN", "starting_structure": "a calculated one from the Open Quantum Materials Database", "slab": {"atoms": 84, "thickness_A": 18.6, "surface_cell": {"a": 9.18, "b": 9.18, "gamma": 60.0}}}, "values": {"surface_energy_J_per_m2": 1.01, "ionisation_energy_eV": 2.24, "electron_affinity_eV": 1.45, "ionisation_energy_hse06_eV": 2.46, "electron_affinity_hse06_eV": 1.2, "work_function_eV": 2.11, "gap_at_face_eV": 0.0, "tensile_surface_stress_averaged_over_directions_N_per_m": -0.5, "outer_atoms_move_out_from_slab_middle_A": {"Ca": -0.19}}, "ground_state": {"method": "r²SCAN", "program": "dft", "energy_above_hull_meV_per_atom": 0, "magnetic_order": "none"}, "notes_on_the_results": {"notes": ["Those differ slightly, which adds to the error of any difference between the runs, and can by itself fail a check.", "The face has states of its own at the Fermi level. Moments or a larger reconstruction could open a gap and lower the energy.", "HSE06 was run on a mesh that is coarse for a slab with no gap, so its band edges are less sure.", "The remaining notes are on the crystal's structure and ground state.", "At its size, the gap in r²SCAN is typically 20 to 40% too narrow, by our tests, and can be under half the real one."]}, "run_times": {"this_property": ["The learned potential PET-OMat, first guess at the structure, which DFT may not use (14 atoms): 9 s on 4 vCPUs (Intel Xeon).", "The learned potential PET-OMat, screening and relaxations of candidate slabs, 4 runs (at most 128 atoms): from 66 s (1 face) to 6.5 min (14 faces) on 16 vCPUs, summing to 11 min.", "r²SCAN relaxation in a fixed cell, 8 runs (cell with vacuum): from 24 s (28 atoms, 16 k-points, 6 steps) to 74 s (70 atoms, 24 k-points, 4 steps) on 16 vCPUs (AMD EPYC), summing to 5.5 min.", "r²SCAN single point, 9 runs: from 16 s (28 atoms, 25 k-points, cell with vacuum) to 2.2 min (70 atoms, 54 k-points, cell with vacuum) on 16 vCPUs (AMD EPYC), summing to 6.8 min.", "r²SCAN single point, 2 runs: 20 s (28 atoms, 9 k-points, cell with vacuum) and 26 s (14 atoms, 150 k-points) on 4 vCPUs (AMD EPYC).", "HSE06 single point with band energies (14 atoms, 81 k-points, bands at 2 k-points): 28 s on 16 vCPUs (AMD EPYC).", "r²SCAN single point with band energies, 2 runs (14 atoms, bands at 1 k-point): 9 s (81 k-points) and 11 s (100 k-points) on 4 vCPUs (AMD EPYC).", "r²SCAN single point with band energies (42 atoms, 25 k-points, bands at 20 k-points, cell with vacuum): 43 s on 16 vCPUs (AMD EPYC).", "HSE06 single point, 2 runs (cell with vacuum): 44 s (28 atoms, 9 k-points) and 2.4 min (42 atoms, 12 k-points) on 16 vCPUs (AMD EPYC).", "r²SCAN single point (84 atoms, 36 k-points, cell with vacuum): 2.5 min on 16 vCPUs (AMD EPYC).", "HSE06 single point (56 atoms, 9 k-points, cell with vacuum): 28 min on 16 vCPUs (AMD EPYC).", "Together these used 15 vCPU-hours.", "These runs were for 3 cuts of its faces together."]}}